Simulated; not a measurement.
{"formula": "CaMg4Sn3", "space_group": "P4/mmm", "property": "orbital make-up of the electronic states", "method": {"name": "r²SCAN, with Löwdin's projections of the states", "program": "our DFT code", "known_error": "In our tests on 61 crystals, our DFT code and VASP agreed within 0.05 eV on a centre and 1 point on a share nine times in ten, but another choice of orbitals often changes a share by 10 to 60% of itself, and typically moves a centre by 0.1 eV, or by 0.3 for an early metal's d and 0.7 for a metal's p."}, "notes": ["Our DFT code projects the states on free atoms' orbitals, made orthogonal by Löwdin's method, and our own script averages over energy, so counts and shares are approximate.", "A shell's centre is the mean energy of the middle 80% of its filled states, over all its element's atoms, and its marks are the means around their 10% and 90% points. Its count includes its share of the bonds, so a formally empty shell has one too.", "Energies are from the Fermi level, and states are counted down to −17 eV. A shell may have gaps between its marks, so its centre is a mean and needn't be a level. Weight in a distant band can pull a mark far out, and the centre too.", "Densities of states are of both spins, and are converged to about 5%, except beside narrow peaks and in dips. Those at the Fermi level are averaged over about 0.1 eV, so beside a steep edge they take in its tail.", "The rest of the states lies in shells that aren't named, such as most elements' outer s, or in no orbital, as between the atoms. Most metals' empty p shells aren't projected on, so their neighbours' counts and shares take in part of that weight.", "The empty d shell of Ca is projected on for the shares, and not for the counts.", "The d shell of Ca is wide enough to take in part of the neighbours' states, so its weight at the Fermi level can be too high.", "These states are calculated without spin–orbit coupling, which would split Sn 5p."], "values": {"filled_shells": {"Sn 5s": {"electrons_per_atom": 1.6, "centre_eV": -7.98, "lower_mark_eV": -9.2, "upper_mark_eV": -4.4}, "Sn 5p": {"electrons_per_atom": 4.3, "centre_eV": -2.62, "lower_mark_eV": -4.8, "upper_mark_eV": -0.9}}, "states_at_the_fermi_level_per_eV_per_atom": 0.17, "mean_states_per_eV_per_atom_in_ranges_from_the_fermi_level": {"−1.5 to 0 eV": 0.28, "−0.3 to 0 eV": 0.19, "0 to 0.3 eV": 0.13, "0 to 1.5 eV": 0.37}, "shares_at_the_fermi_level_percent": {"Sn 5p": 58, "Ca 3d": 10, "Sn 5s": 3, "the rest": 28}, "states_at_the_fermi_level_per_eV_per_atom_of_its_element": {"Ca 3d": 0.13, "Sn 5s": 0.015, "Sn 5p": 0.26}}, "structure": {"cell": {"a": 4.726, "c": 9.508}, "sites": [["Ca", "1a", 0, 0, 0], ["Mg", "4i", 0, 0.5, 0.3193], ["Sn", "1b", 0, 0, 0.5], ["Sn", "2h", 0.5, 0.5, 0.1481]], "relaxed_in": "r²SCAN", "starting_structure": "a calculated one from the Open Quantum Materials Database"}, "ground_state": {"method": "r²SCAN", "program": "our DFT code", "energy_above_hull_meV_per_atom": 47, "magnetic_order": "none"}, "notes_on_the_results": {"notes": ["Within 1.5 eV of the Fermi level the density of states, per eV and atom and averaged over about 0.1 eV, is highest (0.56) at +1.00 eV. Within 1.5 eV of the Fermi level it is lowest (0.12) at +0.15 eV."]}, "run_times": {"this_property": ["Our DFT code, r²SCAN single point with density of states, 2 runs (8 atoms, 256 k-points, 1,372-point k-mesh for the density of states): 11 to 15 s each on 16 vCPUs (AMD EPYC).", "Of these, the runs added for the analysis of the shells (methods run: r²SCAN) used 2.9 vCPU-minutes.", "Of these, the runs added for the analysis of the Fermi level (methods run: r²SCAN) used 4.0 vCPU-minutes.", "A calculation may also rest on runs that weren't added for it."]}}